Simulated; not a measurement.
{"formula": "CuBr2", "space_group": "C2/m", "property": "effective masses", "method": {"name": "r²SCAN+rVV10 without spin–orbit coupling or phonons, as the bare bands' conductivity masses, averaged over each edge's carriers at 300 K", "program": "The DFT code and BoltzTraP2 26.3.1", "known_error": "We have no test on magnets, whose masses depend strongly on the functional."}, "notes": ["A carrier's mass is the harmonic mean over directions.", "The distance to the next band is the least at one k-point, among the states within 0.1 eV of the edge.", "The masses are averaged over magnetic domains.", "The moments are held in their order, which a real crystal may have lost at 300 K. Another order, even of nearly the same energy, can halve or double a heavy mass.", "Values are capped at 50 mₑ. A heavier mass is only rough, and the interpolation's noise can make it far too light.", "The magnetic cell is 4 times as large as the crystal's primitive cell. That folds the bands, so the next band can be the same one, brought from another wavevector.", "The remaining notes are on the crystal's structure and ground state.", "Without a U, the gap in r²SCAN+rVV10 of a compound with moments on an open d shell can be several times too narrow.", "r²SCAN+rVV10 can choose the wrong magnetic order, or give one to a crystal that really has none."], "caution": "Some of these results are doubtful; see the notes after them.", "values": {"electron_mass_mₑ": 2.9, "electron_masses_by_direction_mₑ": {"at 30° from the normal to the bc plane": 1.3, "along b": 3.8, "at 30° from c": "over 50"}, "electron_density_of_states_mass_mₑ": 8.1, "effective_density_of_conduction_states_at_300_K_per_cm3": 5.8e+20, "distance_to_the_next_conduction_band_of_its_spin_eV": 0.11, "hole_mass_mₑ": 1.8, "hole_masses_by_direction_mₑ": {"at 29° from the normal to the ab plane": 1.1, "along b": 1.5, "at 29° from a": 18}, "hole_density_of_states_mass_mₑ": 4.3, "effective_density_of_valence_states_at_300_K_per_cm3": 2.3e+20, "distance_to_the_next_valence_band_of_its_spin_eV": 0.09}, "structure": {"cell": {"a": 7.095, "b": 3.475, "c": 6.984, "beta": 119.11}, "sites": [["Cu", "2a", 0, 0, 0], ["Br", "4i", 0.2694, 0, 0.7595]], "relaxed_in": "r²SCAN+rVV10", "starting_structure": "a measured one from the Crystallography Open Database"}, "ground_state": {"method": "r²SCAN+rVV10", "program": "dft", "energy_above_hull_meV_per_atom": 0, "magnetic_order": "antiferromagnetic"}, "notes_on_the_results": {"notes": ["Electrons: 1.29 mₑ at 30° from the normal to the bc plane, 3.82 along b and 130 at 30° from c, with a harmonic mean of 2.87. Their density-of-states mass, with all bands and valleys, is 8.13 mₑ. At the edge's own wavevector, the next band of its spin lies 0.38 eV higher. Among the states within 0.1 eV of the edge, that vertical distance falls to about 0.11 eV.", "The gap of these bands, 0.67 eV, is well under HSE06's, 2.01, but HSE06 can overstate the gaps of such compounds, so either may be the nearer.", "The remaining notes are on the crystal's structure and ground state.", "Learned potentials relaxed some other structures of this formula and put them higher, and DFT didn't calculate them, so one may still be lower.", "A non-collinear magnetic order, of which none was calculated, is likely to be lower.", "In its magnetic order, a distortion strains the crystal by up to 0.2% and shifts atoms by up to 0.01 Å, which is averaged out in the structure that is given."]}, "run_times": {"this_property": ["r²SCAN+rVV10 single point with band energies, 6 runs (12 atoms, 200 k-points, spin-polarised): from 16 s (bands at 2 k-points) to 40 s (bands at 320 k-points) on 16 vCPUs (AMD EPYC), summing to 3.0 min.", "BoltzTraP2, band interpolation and Boltzmann transport (12 atoms, 12 bands, 635 irreducible k-points): 14 s on 4 vCPUs (Intel Xeon).", "Together these used 49 vCPU-minutes."]}}